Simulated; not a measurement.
{"formula": "ZrTi4", "space_group": "I4/m", "property": "relaxed structure and formation energy", "method": {"name": "r²SCAN", "program": "dft", "known_error": "On alloys and other crystals with few anions or none in our tests, it missed measured formation enthalpies by 0.05 eV per atom and volumes by 1.5% on average. Its competing phases and elements may have used any of our builds. Put on one zero, their energies agreed within 0.13 meV per atom in nine of ten, but about one magnetic run in fifty ended in another state."}, "notes": ["A learned potential took the relaxation's first steps, and DFT finished it. No distortion of lower symmetry was looked for, except any that an order of spins or orbitals brings, so the crystal may be unstable against one.", "The hull is built from a list of measured and predicted phases of these elements, in the same method. Most of those were relaxed by a learned potential and then loosely by DFT, which in a few left the potential's cell as it was.", "In our tests the cohesive energies of 22 transition metals missed by 0.4 eV per atom on average, and a compound carries its elements' errors in proportion.", "The states at the Fermi level are averaged over about 0.1 eV.", "The formation energy is relative to ω-Zr (lower in r²SCAN than its usual form) and ω-Ti (lower in r²SCAN than its usual form).", "Our list of phases has no other structure of this formula, so none was compared."], "structure": {"cell": {"a": 6.634, "c": 4.201}, "sites": [["Zr", "2a", 0, 0, 0], ["Ti", "8h", 0.192, 0.4071, 0]], "relaxed_in": "r²SCAN", "before_relaxation": {"source": "a calculated one from the Alexandria database", "space_group": "I4/m", "cell": {"a": 6.666, "c": 4.152}, "sites": [["Zr", "2a", 0, 0, 0], ["Ti", "8h", 0.1915, 0.407, 0]]}}, "values": {"formation_energy_eV_per_atom": 0.1, "energy_above_hull_meV_per_atom": 100, "cohesive_energy_eV_per_atom": 4.79, "band_gap_eV": 0.0, "states_at_fermi_level_per_eV_per_atom": 1.18, "unenhanced_sommerfeld_coefficient_mJ_per_K2_per_mol_of_atoms": 2.79, "density_g_per_cm3": 5.08, "volume_Å3_per_atom": 18.49, "magnetic_order": "none", "dimensions_of_bonding": 3, "is_polar": false, "nearest_neighbours_Å": {"Ti–Ti": 2.83, "Zr–Ti": 2.99}, "neighbours": {"Zr": "12 Ti at 2.99 Å [cuboctahedron]", "Ti": "9 Ti at 2.83 to 3.06 Å and 3 Zr at 2.99 Å [cuboctahedron]"}, "lowest_mixture_of_other_formulas": [{"formula": "Ti", "share_of_atoms": 0.8}, {"formula": "Zr", "share_of_atoms": 0.2}], "energy_above_that_mixture_meV_per_atom": 100}, "notes_on_the_results": {"notes": ["No lower state came from starting with parallel or opposed spins."]}, "run_times": {"relaxation_and_ground_state": ["The learned potential PET-MAD, first guess at the structure, which DFT may not use (5 atoms): 12 s on 4 vCPUs (Intel Xeon).", "r²SCAN single point, 15 runs: from 6 s (5 atoms, 360 k-points, light settings) to 40 s (5 atoms, 360 k-points, spin-polarised, light settings) on 4 vCPUs (AMD EPYC), summing to 4.0 min.", "r²SCAN single point, 2 runs (10 atoms, 180 k-points, spin-polarised, light settings): 7 to 12 s each on 16 vCPUs (AMD EPYC).", "r²SCAN relaxation (5 atoms, 384 k-points, 6 steps): 11 s on 4 vCPUs (AMD EPYC).", "r²SCAN single point with band energies (5 atoms, 500 k-points, bands at 366 k-points): 14 s on 4 vCPUs (AMD EPYC).", "Together these used 23 vCPU-minutes."]}}